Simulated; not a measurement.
{"formula": "Sc5Ga2Sn2", "space_group": "Cmce", "property": "plasma frequency and Fermi velocity", "method": {"name": "r²SCAN", "program": "The DFT code and BoltzTraP2 26.3.1", "known_error": "In our tests on 28 metals, its plasma frequencies missed the measured ones by 13% in the median and were mostly too high, most of all in the magnets Fe and FeSn, at 1.7 and 2.6 times the measured."}, "notes": ["BoltzTraP2 interpolated the bands from 620 irreducible k-points. The sums over the Fermi surface are at 300 K, without spin–orbit coupling. The plasma frequency is Drude's, unscreened. All electrons are taken to have one mean free path λ, which isn't calculated. Correlations that make electrons heavier are left out."], "structure": {"cell": {"a": 14.505, "b": 7.481, "c": 7.355}, "sites": [["Sc", "4a", 0, 0, 0], ["Sc", "16g", 0.1301, 0.175, 0.3256], ["Ga", "8f", 0, 0.123, 0.624], ["Sn", "8d", 0.212, 0, 0]], "relaxed_in": "r²SCAN", "starting_structure": "a calculated one from the Alexandria database"}, "values": {"plasma_frequency_eV": 1.97, "rms_fermi_velocity_1e5_m_per_s": 2.54, "resistivity_times_mean_free_path_1e-16_ohm_m2": 35.5, "lowest_plasma_frequency_eV": 1.75, "highest_plasma_frequency_eV": 2.25, "resistivity_times_mean_free_path_along_best_axis_1e-16_ohm_m2": 27.8, "resistivity_times_mean_free_path_along_worst_axis_1e-16_ohm_m2": 41.5}, "ground_state": {"method": "r²SCAN", "program": "dft", "energy_above_hull_meV_per_atom": 38, "magnetic_order": "none"}, "notes_on_the_results": {"notes": ["The plasma frequency is 2.25 eV along c, 1.86 along b and 1.75 along a, with a root mean square of 1.97. On their own k-mesh, these sums have 0.51 states per eV and atom at the Fermi level.", "The resistivity times λ is 27.8 × 10⁻¹⁶ Ω m² along c, 40.9 along b and 41.5 along a, with a harmonic mean of 35.5."]}, "run_times": {"this_property": ["r²SCAN single point with band energies, 7 runs (18 atoms, 128 k-points): from 12 s (bands at 42 k-points) to 65 s (bands at 320 k-points) on 16 vCPUs, summing to 3.3 min.", "BoltzTraP2, band interpolation and Boltzmann transport, 4 runs (18 atoms): from 4 s (9 bands, 42 irreducible k-points) to 7 s (10 bands, 620 irreducible k-points) on 4 vCPUs (AMD EPYC), summing to 20 s.", "Together these used 54 vCPU-minutes."]}}